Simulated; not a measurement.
{"formula": "C11H14N2O5", "space_group": "P2_1", "property": "band gap under pressure", "method": {"name": "r²SCAN+rVV10, from cells of slightly less and more volume with the shape and atoms relaxed, at 0 K", "program": "dft", "known_error": "In our tests of r²SCAN on nine mostly stiff crystals without moments, the gap's dE/d ln V was on average 1.0 eV from the measured one and its dE/dP 7 meV per GPa, though a soft crystal's error per GPa can be many times that."}, "notes": ["Its molecules, chains or layers are only weakly bound to one another, so the modulus, and any slope per GPa, is rough.", "The remaining notes are on the crystal's structure and ground state.", "In a crystal of molecules, the gap in r²SCAN+rVV10 was typically 35 to 45% narrower than by G₀W₀ in our tests."], "caution": "Some of these results are doubtful; see the notes after them.", "values": {"gap_slope_with_pressure_meV_per_GPa": -34.4, "gap_slope_with_log_volume_eV": 0.34, "least_direct_gap_slope_with_log_volume_eV": 0.21, "hydrostatic_bulk_modulus_GPa": 10.0}, "structure": {"cell": {"a": 7.117, "b": 5.249, "c": 15.113, "beta": 90.55}, "sites": [["C", "2a", -0.0046, 0, 0.0929], ["C", "2a", 0.1906, 0.9374, 0.2656], ["C", "2a", 0.2024, 0.9671, 0.1161], ["C", "2a", 0.2138, 0.93, 0.4326], ["C", "2a", 0.2473, 0.6765, 0.2293], ["C", "2a", 0.2472, 0.9702, 0.7094], ["C", "2a", 0.313, 0.989, 0.3466], ["C", "2a", 0.3338, 0.0596, 0.0452], ["C", "2a", 0.361, 0.3349, 0.6212], ["C", "2a", 0.4224, 0.9729, 0.7572], ["C", "2a", 0.4444, 0.6437, 0.2655], ["H", "2a", 0.0384, 0.7027, 0.9081], ["H", "2a", 0.0361, 0.417, 0.9715], ["H", "2a", 0.0416, 0.9593, 0.2794], ["H", "2a", 0.0927, 0.4086, 0.8576], ["H", "2a", 0.1022, 0.0718, 0.4406], ["H", "2a", 0.1023, 0.1631, 0.6105], ["H", "2a", 0.1573, 0.5194, 0.2499], ["H", "2a", 0.1918, 0.5832, 0.4783], ["H", "2a", 0.3124, 0.9458, 0.488], ["H", "2a", 0.3042, 0.9642, -0.0175], ["H", "2a", 0.316, 0.2645, 0.0366], ["H", "2a", 0.3611, 0.1865, 0.348], ["H", "2a", 0.4488, 0.832, 0.8078], ["H", "2a", 0.4787, 0.0198, 0.065], ["O", "2a", 0.1182, 0.8187, 0.7202], ["O", "2a", 0.1345, 0.681, 0.4299], ["O", "2a", 0.2406, 0.7019, 0.1357], ["O", "2a", 0.2471, 0.0993, 0.1954], ["O", "2a", 0.339, 0.4941, 0.5621], ["N", "2a", 0.2286, 0.1601, 0.6445], ["N", "2a", 0.4743, 0.8197, 0.3311]], "relaxed_in": "r²SCAN+rVV10", "starting_structure": "a measured one from the Crystallography Open Database"}, "ground_state": {"method": "r²SCAN+rVV10", "program": "dft", "energy_above_hull_meV_per_atom": 192, "band_gap_eV": 3.86, "magnetic_order": "none"}, "notes_on_the_results": {"notes": ["With 2% less and more volume (steps of 0.02 in ln V), and the shape and atoms relaxed, the pressure changes by +0.22 and −0.18 GPa, which is a bulk modulus of 10.0 GPa. Each 1% of volume changes a by 0.11%, b by 0.17% and c by 0.72%, and the angles too.", "The r²SCAN+rVV10 gap changes by −8 meV when squeezed and by +6 meV when stretched, so dE/d ln V is 0.34 eV and dE/dP is −34.4 meV per GPa.", "The least direct gap changes by −5 meV when squeezed and by +4 meV when stretched, so its dE/d ln V is 0.21 eV and its dE/dP is −21.4 meV per GPa.", "A slope of under 1 eV in the volume is within the method's error, so even its sign is unsure.", "The remaining notes are on the crystal's structure and ground state.", "Its volume ends 7% smaller than in the measured structure from which it began. The calculation leaves out thermal and zero-point expansion."]}, "run_times": {"this_property": ["r²SCAN+rVV10 relaxation in a fixed cell, 7 runs (64 atoms, 72 k-points): from 46 s (1 step) to 2.8 min (10 steps) on 16 vCPUs (Intel Xeon), summing to 13 min.", "r²SCAN+rVV10 single point with band energies, 3 runs (64 atoms, bands at 29 k-points): from 26 s to 31 s (both of those: 24 k-points) on 16 vCPUs (Intel Xeon), summing to 83 s.", "Together these used 3.9 vCPU-hours."]}}